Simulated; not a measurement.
{"formula": "Ag2MgSnS4", "space_group": "P-42m", "property": "point defect", "of": {"defect": "Sb on Sn's site"}, "method": {"name": "HSE06 supercell at one k-point, with the atoms held where r²SCAN left them after a search in PBEsol, and corrected for its size", "program": "VASP 6.6.1, with our DFT code for the band gap and the permittivities, and pydefect 0.10.1 for the correction"}, "notes": ["Charges from +1 to −1 were calculated, in a supercell of 48 atoms whose images lie 10.0 Å apart. There, at one mean-value k-point, away from Γ, VASP relaxed ten defect structures with PBEsol, and then, with r²SCAN, the best at each charge that the defect held. A relaxation stops, often at its first step in the second functional, once it is predicted to gain under 4 meV more in the first or 8 meV in the second, and that gain is counted. One that runs out of steps may have up to 50 meV left. The size correction (after Kumagai and Oba) uses a static permittivity of 8.3 to 8.6 by axis.", "Only the nearest neighbours are listed, so longer bonds may be left out.", "The remaining notes are on the crystal's structure and ground state.", "r²SCAN puts Cu's and Ag's filled d levels too high, so such a compound's gap is typically 0.6 to 1.1 eV too narrow, and can close."], "caution": "Some of these results are doubtful; see the notes after them.", "structure": {"cell": {"a": 5.65, "c": 5.98}, "sites": [["Ag", "2e", 0.5, 0, 0], ["Mg", "1b", 0.5, 0.5, 0.5], ["Sn", "1c", 0, 0, 0.5], ["S", "4n", 0.2471, 0.2471, 0.2653]], "relaxed_in": "r²SCAN", "starting_structure": "a calculated one, made by putting other elements into a structure from the Materials Project or the Crystallography Open Database and relaxing it with the learned potential PET-OMat"}, "values": {"host_band_gap_eV": 1.59, "stable_charges": [1, 0, -1], "transition_levels": [{"charges": "+1/0", "above_valence_band_eV": 1.05, "below_conduction_band_eV": 0.54}, {"charges": "0/-1", "above_valence_band_eV": 1.45, "below_conduction_band_eV": 0.14}]}, "ground_state": {"method": "r²SCAN", "program": "our DFT code", "energy_above_hull_meV_per_atom": 22, "magnetic_order": "none"}, "notes_on_the_results": {"notes": ["VASP then ran HSE06 on three of the defect's structures and on the perfect cell, with the atoms held. Those are the states that were stable in r²SCAN or might become so, and the hybrid hasn't tested any other charge. The valence-band top is the perfect cell's highest level, moved by r²SCAN's step from its k-point to the true top, and the gap of 1.6 eV is HSE06's by our DFT code. These values leave out spin–orbit coupling, which narrows the ground state's gap by 0.02 eV.", "As the Fermi level rises through the gap, the defect's charge goes from +1 to 0, then −1. (+1/0) lies 1.05 eV above the valence-band top and 0.54 eV below the conduction-band bottom. (0/−1) lies 1.45 eV above the valence-band top and 0.14 eV below the conduction-band bottom.", "Counting from the valence-band top, the study from r²SCAN's energies, in the same gap, has (+1/0) at 0.92 eV; (0/−1) at 1.33 eV.", "At a charge of +1, it has 4 S at 2.40 Å, where Sn had 4 S at 2.42 Å. At a charge of 0, with one unpaired electron and 86% of the atoms' spin on four S and one Sb, it has 4 S at 2.51 Å, where Sn had 4 S at 2.42 Å. At a charge of −1, it has 4 S at 2.60 to 2.69 Å, where Sn had 4 S at 2.42 Å.", "Not every starting structure settled in the search for a distortion that traps an electron at a charge of +1, so a lower state at a charge of 0 may have been missed.", "The remaining notes are on the crystal's structure and ground state.", "Another structure of this formula, one from Alexandria in space group I-4, lies 17 meV per atom below the crystal."], "on_the_method": {"known_error": "Twenty donors' levels were 0.13 eV from measured ones on average, but the eight deeper than 0.1 eV were 0.3 off and the worst 1.2."}}, "run_times": {"this_property": ["Our DFT code, r²SCAN single point (8 atoms, 48 k-points): 9 s on 4 vCPUs (Intel Xeon).", "Our DFT code, HSE06 single point with band energies (8 atoms, 5×5×5 k-mesh, bands at 3 k-points): 49 s on 16 vCPUs (AMD EPYC).", "Our DFT code, r²SCAN single point with band energies (8 atoms, 5×5×5 k-mesh, bands at 4 k-points): 13 s on 4 vCPUs (Intel Xeon).", "Our DFT code, r²SCAN DFPT Γ-point phonons, permittivity and Born charges with their ground state (8 atoms, 128 k-points, further k-points of its own for the field's response): 35 s on 16 vCPUs (AMD EPYC).", "pydefect, finite-size charge corrections, 17 runs: 2 to 4 s each on 4 vCPUs, summing to 39 s.", "Its runs, timed or not, include those on the perfect crystal, and the semilocal search for the defect's structures."]}}